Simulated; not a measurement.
{"formula": "Fr3MoF6", "space_group": "Fm-3m", "property": "refractive index and optical absorption", "method": {"name": "r²SCAN+U by independent particles, moved to HSE06's gap, without excitons, local fields, phonons or spin–orbit coupling", "program": "dft", "known_error": "We have no test on magnets, and in our tests on 54 other crystals with direct gaps over 1.2 eV, it missed the refractive index measured below the gap by 3% on average."}, "notes": ["In a magnet one shift for all transitions is crude, and those within an ion's own shell, which colour many such crystals, are missing.", "Spin–orbit coupling, which is left out, may change the gap and this spectrum.", "The onsets share the error of HSE06's gap. In our one test on a magnet of a 4d or 5d metal HSE06's gap was about 2 eV wider than the measured one, and in 44 magnetic insulators of 3d metals it missed by 0.7 eV on average.", "The remaining notes are on the crystal's structure and ground state.", "Nearly all the compounds of Fr from which the hull is built are copies of like elements' compounds, so a missing competing phase is likelier than usual.", "The gap in r²SCAN+U may be too narrow, but a U on Mo or W can also open a gap in a crystal that is really a metal.", "r²SCAN+U can choose the wrong magnetic order, or give one to a crystal that really has none."], "caution": "The crystal's structure or ground state is in some doubt; see the notes after the results.", "structure": {"cell": {"a": 9.842}, "sites": [["Fr", "4a", 0, 0, 0], ["Fr", "8c", 0.25, 0.25, 0.25], ["Mo", "4b", 0.5, 0.5, 0.5], ["F", "24e", 0.2902, 0, 0]], "relaxed_in": "r²SCAN+U (U = 2.7 eV on Mo)", "starting_structure": "a guess, made by putting other elements into another crystal's structure, with its cell estimated from like compounds, by learned potentials and a fit to DFT's volumes"}, "values": {"refractive_index_at_long_wavelengths": 1.6, "electronic_permittivity": 2.58, "refractive_index_at_589_nm": 1.62, "abbe_number": 56, "onset_of_direct_absorption_at_1_per_μm_eV": 5.1, "onset_above_band_gap_eV": 2.03, "onset_of_direct_absorption_at_10_per_μm_eV": 7.83, "direct_absorption_at_589_nm_per_μm": 0, "efficiency_of_an_ideal_solar_cell_0.5_μm_thick_by_direct_absorption_percent": 0.0}, "ground_state": {"method": "r²SCAN+U", "program": "dft", "energy_above_hull_meV_per_atom": 0, "magnetic_order": "ferromagnetic", "kind_of_order_is_decided_in_this_method": false}, "notes_on_the_results": {"notes": ["Every transition is moved down by 0.15 eV, which makes the least direct gap 3.13 eV, as in HSE06. The band gap in HSE06 is 3.07 eV, and without phonons nothing is absorbed between the two.", "The transition across r²SCAN+U's least direct gap, at Γ, is forbidden or nearly so: its Kane energy 2|p|²/m is under 0.01 eV. No transition at that point up to 3.0 eV higher has a mean Kane energy of 1 eV.", "Direct absorption that is under 1 per μm, but can still matter in a thick piece, begins at the least direct gap of 3.13 eV.", "Up to 10 eV, the mean ε₂, smoothed by 0.1 eV, has peaks of 3.0 at 8.6 eV and 3.0 at 9.7 eV.", "Sunlight (AM1.5G) offers 1.5 mA/cm² above the band gap of 3.07 eV, of which a film 500 nm thick on a mirror, with no reflection at its front, absorbs 0.0 by direct transitions. With only the radiative loss of a perfect absorber with that gap, a film's efficiency would be 0.0%.", "The remaining notes are on the crystal's structure and ground state.", "The magnetic order is undecided, since the lowest states are too close to rank with confidence.", "The gap depends on the order: in r²SCAN+U and on the same k-points, another state, with opposed spins and no net moment, has a gap that is 0.05 eV wider."]}, "run_times": {"this_property": ["HSE06 single point with band energies (10 atoms, 3×3×3 k-mesh, bands at 3 k-points, spin-polarised): 15 s on 16 vCPUs (AMD EPYC).", "PBEsol+U single point (10 atoms, 16 k-points, spin-polarised): 11 s on 4 vCPUs (Intel Xeon).", "HSE06 single point (10 atoms, 3×3×3 k-mesh, spin-polarised): 8 s on 16 vCPUs (AMD EPYC).", "r²SCAN+U single point with independent-particle optics, 2 runs (10 atoms, 6×6×6 k-mesh, spin-polarised): 40 s (1 k-point for the optics, 26 empty bands) and 3.2 min (50 empty bands, k·p interpolation between the k-points) on 4 vCPUs.", "Together these used 22 vCPU-minutes."]}}